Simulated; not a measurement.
{"formula": "Ca6Sn2P", "space_group": "P-62m", "property": "orbital make-up of the electronic states", "method": {"name": "r²SCAN, with Löwdin's projections of the states", "program": "our DFT code", "known_error": "In our tests on 61 crystals, our DFT code and VASP agreed within 0.05 eV on a centre and 1 point on a share nine times in ten, but another choice of orbitals often changes a share by 10 to 60% of itself, and typically moves a centre by 0.1 eV, or by 0.3 for an early metal's d and 0.7 for a metal's p."}, "notes": ["Our DFT code projects the states on free atoms' orbitals, made orthogonal by Löwdin's method, and our own script averages over energy, so counts and shares are approximate.", "A shell's centre is the mean energy of the middle 80% of its filled states, over all its element's atoms, and its marks are the means around their 10% and 90% points. Its count includes its share of the bonds, so a formally empty shell has one too.", "Energies are from the Fermi level, and states are counted down to −17 eV. A shell may have gaps between its marks, so its centre is a mean and needn't be a level. Weight in a distant band can pull a mark far out, and the centre too.", "Densities of states are of both spins, and are converged to about 5%, except beside narrow peaks and in dips. Those at the Fermi level are averaged over about 0.1 eV, so beside a steep edge they take in its tail.", "The rest of the states lies in shells that aren't named, such as most elements' outer s, or in no orbital, as between the atoms. Most metals' empty p shells aren't projected on, so their neighbours' counts and shares take in part of that weight.", "The empty d shell of Ca is projected on for the shares, and not for the counts.", "The d shell of Ca is wide enough to take in part of the neighbours' states, so its weight at the Fermi level can be too high.", "These states are calculated without spin–orbit coupling, which would split Sn 5p."], "caution": "The crystal's structure or ground state is in some doubt; see the notes after the results.", "structure": {"cell": {"a": 8.281, "c": 4.507}, "sites": [["Ca", "3f", 0.2482, 0, 0], ["Ca", "3g", 0.5901, 0, 0.5], ["Sn", "2c", "1/3", "2/3", 0], ["P", "1b", 0, 0, 0.5]], "relaxed_in": "r²SCAN", "starting_structure": "a calculated one from the Alexandria database"}, "values": {"filled_shells": {"Sn 5s": {"electrons_per_atom": 1.7, "centre_eV": -7.26, "lower_mark_eV": -7.7, "upper_mark_eV": -5.4}, "Sn 5p": {"electrons_per_atom": 4.4, "centre_eV": -1.76, "lower_mark_eV": -2.9, "upper_mark_eV": -0.8}, "P 3p": {"electrons_per_atom": 4.9, "centre_eV": -3.27, "lower_mark_eV": -4.0, "upper_mark_eV": -2.2}}, "states_at_the_fermi_level_per_eV_per_atom": 0.37, "mean_states_per_eV_per_atom_in_ranges_from_the_fermi_level": {"−1.5 to 0 eV": 0.43, "−0.3 to 0 eV": 0.36, "0 to 0.3 eV": 0.51, "0 to 1.5 eV": 0.86}, "shares_at_the_fermi_level_percent": {"Ca 3d": 67, "Sn 5p": 13, "P 3p": 1, "the rest": 18}, "states_at_the_fermi_level_per_eV_per_atom_of_its_element": {"Ca 3d": 0.38, "Sn 5s": 0.002, "Sn 5p": 0.22, "P 3p": 0.041}}, "ground_state": {"method": "r²SCAN", "program": "our DFT code", "energy_above_hull_meV_per_atom": 109, "magnetic_order": "ferromagnetic"}, "notes_on_the_results": {"notes": ["Within 1.5 eV of the Fermi level the density of states, per eV and atom and averaged over about 0.1 eV, is highest (1.33) at +0.70 eV. It stays above half of that from +0.33 to +1.18 eV. Within 1.5 eV of the Fermi level it is lowest (0.16) at −0.70 eV.", "The remaining notes are on the crystal's structure and ground state.", "DFT often gives a metal weak moments that the real one lacks, so this one's may not be real."]}, "run_times": {"this_property": ["Our DFT code, r²SCAN single point with density of states, 2 runs (9 atoms, 200 k-points, 1,215-point k-mesh for the density of states, spin-polarised): 30 to 64 s each on 16 vCPUs.", "Of these, the runs added for the analysis of the shells (methods run: r²SCAN) used 8.0 vCPU-minutes.", "Of these, the runs added for the analysis of the Fermi level (methods run: r²SCAN) used 17 vCPU-minutes.", "A calculation may also rest on runs that weren't added for it."]}}